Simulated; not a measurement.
{"formula": "Fe3Zn13", "space_group": "Amm2", "property": "Bader charges", "method": {"name": "r²SCAN, with Bader's analysis of the density", "program": "our DFT code", "known_error": "In our tests on over 100 crystals, our DFT code's and VASP's mean charges of an element differed by 0.01 e in the median, and by about 0.3 e at most, in perchlorates, where our DFT code's match a calculation with all the electrons."}, "notes": ["A Bader charge is not an oxidation state: in a salt it's usually smaller, and in an alloy it also counts how the atoms share the space.", "Our own script averages the atoms' charges, and gives any maximum of the density on a bond between two like atoms of a non-metal or metalloid to those atoms.", "Electrons between the atoms, as in an electride, count as an atom's unless the density has a maximum there.", "The remaining notes are on the crystal's structure and ground state.", "r²SCAN puts the magnetic metals Cr, Fe and Co too low in energy beside many of their compounds, so one that has been made can seem unstable, most of all where that element is among its competing phases.", "r²SCAN can give a metal moments that are too large, or that the real one lacks, and can choose the wrong order."], "caution": "The crystal's structure or ground state is in some doubt; see the notes after the results.", "structure": {"cell": {"a": 5.35, "b": 8.666, "c": 9.304}, "sites": [["Fe", "2a", 0, 0, 0], ["Fe", "4c", 0.2383, 0, 0.2293], ["Zn", "2a", 0, 0, 0.4868], ["Zn", "2b", 0.5, 0, 0.4857], ["Zn", "2b", 0.5, 0, 0.9885], ["Zn", "4c", 0.2457, 0, 0.7448], ["Zn", "4d", 0, 0.2469, 0.3236], ["Zn", "4e", 0.5, 0.2411, 0.3184], ["Zn", "8f", 0.2474, 0.2452, 0.0731]], "relaxed_in": "r²SCAN", "starting_structure": "a calculated one from the Alexandria database"}, "values": {"mean_charges_e": {"Fe": 0.09, "Zn": -0.02}, "mean_basin_volumes_Å3": {"Fe": 12.7, "Zn": 13.7}}, "ground_state": {"method": "r²SCAN", "program": "our DFT code", "energy_above_hull_meV_per_atom": 28, "magnetic_order": "antiferromagnetic", "kind_of_order_is_decided_in_this_method": false}, "notes_on_the_results": {"notes": ["The remaining notes are on the crystal's structure and ground state.", "The magnetic order is undecided, since the lowest states are too close to rank with confidence."]}, "run_times": {"this_property": ["Our DFT code, r²SCAN single point with Bader charges (32 atoms, 224 k-points, spin-polarised): 2.9 min on 16 vCPUs (AMD EPYC)."]}}